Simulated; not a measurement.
{"series": "Loss of OH from M(NMe2)3(OH) as a radical, in the gas", "what_changes": "the central atom, M", "about": "These values are gathered from the members' own records, and the series may have further members that aren't given here. A pair of members is compared in the methods that have both. The methods disagree on it if two put it in opposite orders, each by more than any stated margin, and it's otherwise too close to tell if one is within that margin. Signs are counted likewise. A percentage is null where the mean size is within the margin. Agreement between methods doesn't show that they're right.", "quantities": [{"quantity": "the reaction's enthalpy at 298 K, in kJ/mol", "methods_and_checks": [{"for": ["Ti(NMe2)3(OH)", "Zr(NMe2)3(OH)", "Hf(NMe2)3(OH)"], "about": "Single points, in Gaussian bases, on PBE0-D3(BJ) structures, with shared vibrational and spin–orbit terms. CCSD(T) is in a triple-zeta basis, with MP2's correction to quadruple zeta. A member may never have been made. The check that follows covers only the members that are marked as within it. On 30 measured transition metals' bond enthalpies (nearly all to F, Cl or methyl, and none of them to Zr or Hf), ωB97M-V is off by a mean of 18 kJ/mol (4.8%), and passes the marks that were set beforehand."}, {"for": ["Si(NMe2)3(OH)", "Ge(NMe2)3(OH)", "Sn(NMe2)3(OH)"], "about": "Single points, in Gaussian bases, on PBE0-D3(BJ) structures, with shared vibrational and spin–orbit terms. CCSD(T) is in a triple-zeta basis, with MP2's correction to quadruple zeta. A member may never have been made. The check that follows covers only the members that are marked as within it. On 36 measured main-group bond enthalpies (nearly all to H, halogens or alkyls, and none of them to Ga or In), ωB97M-V is off by a mean of 10 kJ/mol (3.1%), and passes the marks that were set beforehand."}], "members": [{"member": "Ti(NMe2)3(OH)", "ωB97M-V": 471.9, "PBE0-D3(BJ)": 468.8, "r²SCAN-D4": 489.7, "ωB97M(2)": 492.6, "CCSD(T)": 496.6}, {"member": "Zr(NMe2)3(OH)", "ωB97M-V": 534.5, "PBE0-D3(BJ)": 512.4, "r²SCAN-D4": 513.5, "ωB97M(2)": 532.6, "CCSD(T)": 528.6}, {"member": "Hf(NMe2)3(OH)", "ωB97M-V": 558.2, "PBE0-D3(BJ)": 535.3, "r²SCAN-D4": 537.6, "ωB97M(2)": 556.0, "CCSD(T)": 557.6}, {"member": "Si(NMe2)3(OH)", "ωB97M-V": 565.2, "PBE0-D3(BJ)": 533.9, "r²SCAN-D4": 531.1, "ωB97M(2)": 561.8, "CCSD(T)": 559.7}, {"member": "Ge(NMe2)3(OH)", "ωB97M-V": 428.3, "PBE0-D3(BJ)": 409.1, "r²SCAN-D4": 396.9, "ωB97M(2)": 435.3, "CCSD(T)": 435.3}, {"member": "Sn(NMe2)3(OH)", "ωB97M-V": 364.5, "PBE0-D3(BJ)": 338.9, "r²SCAN-D4": 322.1, "ωB97M(2)": 368.5, "CCSD(T)": 364.4}], "agreement": {"margin": 4.0, "all methods": {"on_each_member's_sign": {"agree": 6, "disagree": 0}, "on_each_pair's_order": {"agree": 14, "disagree": 1}}, "PBE0-D3(BJ) against ωB97M-V": {"on_each_member's_sign": {"agree": 6, "disagree": 0}, "on_each_pair's_order": {"agree": 14, "disagree": 0, "too_close_to_tell": 1}, "mean_difference": -20.7, "mean_absolute_difference_as_percent_of_the_mean_size": 4.2, "mean_absolute_difference_in_changes_between_members_as_percent_of_their_mean_size": 11.1}, "r²SCAN-D4 against ωB97M-V": {"on_each_member's_sign": {"agree": 6, "disagree": 0}, "on_each_pair's_order": {"agree": 14, "disagree": 1}, "mean_difference": -22.0, "mean_absolute_difference_as_percent_of_the_mean_size": 5.7, "mean_absolute_difference_in_changes_between_members_as_percent_of_their_mean_size": 24.2}, "ωB97M(2) against ωB97M-V": {"on_each_member's_sign": {"agree": 6, "disagree": 0}, "on_each_pair's_order": {"agree": 15, "disagree": 0}, "mean_difference": 4.03, "mean_absolute_difference_as_percent_of_the_mean_size": 1.3, "mean_absolute_difference_in_changes_between_members_as_percent_of_their_mean_size": 10.6}, "CCSD(T) against ωB97M-V": {"on_each_member's_sign": {"agree": 6, "disagree": 0}, "on_each_pair's_order": {"agree": 14, "disagree": 0, "too_close_to_tell": 1}, "mean_difference": 3.27, "mean_absolute_difference_as_percent_of_the_mean_size": 1.5, "mean_absolute_difference_in_changes_between_members_as_percent_of_their_mean_size": 13.1}}}, {"quantity": "the length of the bond that breaks, in Å", "methods_and_checks": ["Relaxed in PBE0-D3(BJ), in the DFT code. On 33 measured gas-phase bond lengths, PBE0-D3(BJ) is off by a mean of 0.009 Å (0.5%), and passes the marks that were set beforehand."], "members": [{"member": "Ti(NMe2)3(OH)", "PBE0-D3(BJ)": 1.833}, {"member": "Zr(NMe2)3(OH)", "PBE0-D3(BJ)": 1.956}, {"member": "Hf(NMe2)3(OH)", "PBE0-D3(BJ)": 1.945}, {"member": "Si(NMe2)3(OH)", "PBE0-D3(BJ)": 1.655}, {"member": "Ge(NMe2)3(OH)", "PBE0-D3(BJ)": 1.78}, {"member": "Sn(NMe2)3(OH)", "PBE0-D3(BJ)": 1.973}]}]}